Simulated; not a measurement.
{"formula": "Na2Mg2NiH6", "space_group": "Pnma", "property": "surface energy and band edges", "of": {"face": "(1 0 1)", "termination": "Na, with 2 H (out of NaH2) at 0.27 Å, Na at 1.03 Å, Na (out of NaH2) at 1.24 Å and NaH3 at 1.90 Å beneath it as cut"}, "method": {"name": "r²SCAN on a slab, with HSE06 for the band edges that are marked so", "program": "dft", "known_error": "In our tests on ten faces, ionisation energies were on average 0.4 eV off in HSE06 and 0.8 in r²SCAN, and up to 1.1 and 1.7 too low (MgO), and seven faces' affinities 0.3 and 0.4 eV off on average, and up to 0.9 and 1.2; the surface energy is untested."}, "notes": ["The band edges are the crystal's own, and leave out the face's states in the gap.", "The cut isn't flat, but goes round some atoms.", "The cut breaks 13.4 Na–H (2.31 to 2.52 Å) and 3.8 Mg–H (1.98 Å) bonds per nm², besides 3.8 Na–H (2.72 Å) contacts, for the two new faces together.", "The slab is bare and stoichiometric. A learned potential (PET-OMat) chose its cut and starting positions, from which r²SCAN relaxed it, with its middle held. A reconstruction may have been missed.", "The remaining notes are on the crystal's structure and ground state.", "The gap in r²SCAN is typically 20 to 30% too narrow, by our tests."], "caution": "Some of these results are doubtful; see the notes after them.", "values": {"surface_energy_J_per_m2": 0.53, "ionisation_energy_eV": 2.67, "electron_affinity_eV": 0.7, "ionisation_energy_hse06_eV": 3.11, "electron_affinity_hse06_eV": 0.51, "gap_at_face_eV": 1.75, "empty_surface_states_below_conduction_bottom_eV": 0.22, "tensile_surface_stress_averaged_over_directions_N_per_m": 0.0, "outer_atoms_move_out_from_slab_middle_A": {"Na": -0.05}}, "structure": {"cell": {"a": 11.311, "b": 8.36, "c": 5.345}, "sites": [["Na", "4c", 0.1063, 0.25, 0.0447], ["Na", "4c", 0.3287, 0.25, 0.5648], ["Mg", "8d", 0.1272, 0.5077, 0.5635], ["Ni", "4c", 0.4998, 0.25, 0.9443], ["H", "4c", 0.132, 0.25, 0.4731], ["H", "4c", 0.4088, 0.25, 0.1653], ["H", "8d", 0.0217, 0.6035, 0.2664], ["H", "8d", 0.2234, 0.4843, 0.8711]], "relaxed_in": "r²SCAN", "starting_structure": "a measured one from the Crystallography Open Database", "slab": {"atoms": 220, "thickness_A": 24.2, "surface_cell": {"a": 8.36, "b": 12.51, "gamma": 90.0}}}, "ground_state": {"method": "r²SCAN", "program": "dft", "energy_above_hull_meV_per_atom": 0, "magnetic_order": "none"}, "notes_on_the_results": {"notes": ["The lowest of the face's empty states lies only 0.92 eV under the vacuum level, and so may reach well outside the face.", "Another cut of this face gives 0.48 J/m²."]}, "run_times": {"this_property": ["The learned potential PET-OMat, first guess at the structure, which DFT may not use (44 atoms): 9 s on 4 vCPUs (Intel Xeon).", "The learned potential PET-OMat, screening and relaxations of candidate slabs, 5 runs: from 7 s (at most 128 atoms) to 7.4 min (at most 200 atoms, 8 faces) on 16 vCPUs, summing to 21 min.", "r²SCAN relaxation in a fixed cell, 8 runs (cell with vacuum): from 18 s (44 atoms, 6 k-points, 5 steps) to 2.1 min (220 atoms, 4 k-points, 6 steps) on 16 vCPUs (AMD EPYC), summing to 7.4 min.", "r²SCAN single point, 5 runs (44 atoms): from 17 s (30 k-points) to 36 s (12 k-points, cell with vacuum) on 4 vCPUs, summing to 2.0 min.", "r²SCAN single point, 10 runs (cell with vacuum): from 11 s (132 atoms, 2 k-points) to 2.4 min (220 atoms, 6 k-points) on 16 vCPUs, summing to 7.0 min.", "r²SCAN single point with band energies, 4 runs (cell with vacuum): from 48 s (88 atoms, 12 k-points, bands at 22 k-points) to 3.2 min (220 atoms, 6 k-points, bands at 14 k-points) on 16 vCPUs (AMD EPYC), summing to 7.4 min.", "r²SCAN single point with band energies, 2 runs (44 atoms, bands at 1 k-point): 17 s (16 k-points) and 20 s (30 k-points) on 4 vCPUs.", "HSE06 single point with band energies (44 atoms, 30 k-points, bands at 3 k-points): 67 s on 32 vCPUs (Intel Xeon).", "HSE06 single point, 4 runs (cell with vacuum): from 43 s (44 atoms, 6 k-points) to 2.5 min (132 atoms, 2 k-points) on 16 vCPUs, summing to 6.2 min.", "Together these used 14 vCPU-hours.", "These runs were for 4 cuts of its faces together."]}}